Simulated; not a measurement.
{"formula": "NiCu", "space_group": "P4/mmm", "property": "dilute substitutional solute", "of": {"solute": "Sn"}, "method": {"name": "r²SCAN supercell, relaxed in a fixed cell and corrected for its strain", "program": "our DFT code", "known_error": "In pure non-magnetic metals, plain r²SCAN missed 22 measured heats of solution by 0.13 eV on average and up to 0.5, 32 changes of volume by 0.6 Å³ and up to 3.8, with transition metals' the worst, and 18 bindings with a vacancy by 0.07 eV and up to 0.2, and all three heats at saturation were 0.3 to 0.7 eV too high; no compound was checked; no magnet was checked in this functional."}, "notes": ["One atom of Sn took the place of one of Cu or Ni in a ferromagnetic supercell of 64 atoms that repeats every 9.9 Å, and the atoms were relaxed in the fixed cell. Each of two unlike sites was calculated.", "No site between the atoms was calculated. Each relaxation kept its starting symmetry, so a lower form with less would have been missed. Zero-point motion and the entropy of vibrations are left out."], "caution": "Some of these results are doubtful; see the notes after them.", "structure": {"cell": {"a": 2.484, "c": 3.531}, "sites": [["Ni", "1a", 0, 0, 0], ["Cu", "1d", 0.5, 0.5, 0.5]], "relaxed_in": "r²SCAN", "starting_structure": "an ordered model of a disordered alloy, made by putting other elements into a structure from the Materials Project or the Crystallography Open Database and relaxing it with the learned potential PET-OMat"}, "values": {"replaces": "Cu", "heat_of_solution_from_its_element_eV": -0.42, "chemical_potential_of_the_replaced_atom_for_that_heat_from_its_element_eV": 0.0, "heat_of_solution_at_saturation_eV": 0.11, "change_of_volume_Å3_per_solute_atom": 8.4}, "ground_state": {"method": "r²SCAN", "program": "our DFT code", "energy_above_hull_meV_per_atom": 80, "magnetic_order": "ferromagnetic"}, "repeats": [{"of": "a solute", "report": ["Sn as a solute, by VASP in r²SCAN, with the atoms where our DFT code left them, and our DFT code's values in brackets: its heat of solution is −0.44 eV (−0.42), its heat at saturation is 0.10 eV (0.11) and it changes the volume by 8.1 Å³ (8.4).", "Only the sites that gave those values were repeated. The repeat keeps the first calculation's atoms and supercell, so it doesn't show whether a lower form was missed, or test the supercell's size. It takes the first calculation's corrections for finer k-points and for the cell's swelling, its bulk modulus, and its chemical potentials as counted from the elements."], "run_times": {"this_calculation": ["Our DFT code, r²SCAN single point (2 atoms, 864 k-points, spin-polarised): 7 s on 4 vCPUs (AMD EPYC)."]}}], "notes_on_the_results": {"notes": ["Its heat of solution on Cu is −0.42 eV, counted from grey Sn (space group Fd-3m), so dissolving it gives off heat. That is for the growth of the host that favours the solute most, with a chemical potential, counted from the element at 0 K, of 0.00 eV for Cu, in equilibrium with elemental Ni. It would be −0.24 eV on Ni, in the growth that favours each. At saturation the heat on Cu is 0.11 eV, with chemical potentials, counted from the elements at 0 K, of −0.54 eV for Sn and 0.00 eV for Cu, in equilibrium with elemental Cu and solid Ni₃Sn₂ from the Materials Project. The higher that is, the less dissolves. The host lies 80 meV per atom above its competing phases, which set the chemical potentials. Its own atoms' are on average that much higher, and one element's may be several times that, which would shift the heats. r²SCAN puts grey tin about 0.1 eV too low beside the metal, which raises a heat that is counted from it.", "Relaxing moves the nearest atoms: 4 Cu by 0.09 Å outwards on average; 8 Ni by 0.05 Å outwards on average. By the cell's stress and the host's bulk modulus, each atom of Sn would swell the crystal by 8.4 Å³, or 77% of a mean atom's volume. For the fixed cell's strain, 0.04 eV has been taken off its energy there. For so large a misfit, larger cells changed the heats by up to 0.2 eV in our tests. The Sn has next to no moment. It changes the crystal's net moment by −1.93 μB.", "The remaining notes are on the crystal's structure and ground state.", "Another structure of this formula, one from the Materials Project in space group R-3m, lies 41 meV per atom below the crystal.", "DFT often gives a metal weak moments that the real one lacks, so this one's may not be real."]}, "run_times": {"this_property": ["Our DFT code, r²SCAN single point, 3 runs (2 atoms, 6,400 k-points, spin-polarised): 20 to 24 s each on 4 vCPUs (AMD EPYC), summing to 64 s.", "Our DFT code, r²SCAN single point, 2 runs (64 atoms, 200 k-points, spin-polarised): 3.5 to 4.5 min each on 16 vCPUs (AMD EPYC).", "Our DFT code, r²SCAN relaxation in a fixed cell, 4 runs (64 atoms, 3×3×3 k-mesh, spin-polarised): from 69 s to 83 s (both of those: 4 steps) on 16 vCPUs (AMD EPYC), summing to 5.2 min.", "Its runs, timed or not, include those on the perfect crystal, but not any shared ones behind its elements' energies and its competing phases."]}}